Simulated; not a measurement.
{"formula": "MoCoP", "space_group": "Pnma", "property": "Bader charges", "method": {"name": "r²SCAN, with Bader's analysis of the density", "program": "our DFT code", "known_error": "In our tests on over 100 crystals, our DFT code's and VASP's mean charges of an element differed by 0.01 e in the median, and by about 0.3 e at most, in perchlorates, where our DFT code's match a calculation with all the electrons."}, "notes": ["A Bader charge is not an oxidation state: in a salt it's usually smaller, and in an alloy it also counts how the atoms share the space.", "Our own script averages the atoms' charges, and gives any maximum of the density on a bond between two like atoms of a non-metal or metalloid to those atoms.", "Electrons between the atoms, as in an electride, count as an atom's unless the density has a maximum there."], "caution": "The crystal's structure or ground state is in some doubt; see the notes after the results.", "values": {"mean_charges_e": {"Mo": 0.83, "Co": -0.02, "P": -0.81}, "mean_basin_volumes_Å3": {"Mo": 12.9, "Co": 9.9, "P": 13.0}}, "structure": {"cell": {"a": 5.79, "b": 3.71, "c": 6.676}, "sites": [["Mo", "4c", 0.0315, 0.25, 0.1694], ["Co", "4c", 0.1396, 0.25, 0.5668], ["P", "4c", 0.2674, 0.25, 0.8808]], "relaxed_in": "r²SCAN", "starting_structure": "a calculated one from the Materials Project"}, "ground_state": {"method": "r²SCAN", "program": "our DFT code", "energy_above_hull_meV_per_atom": 0, "magnetic_order": "ferromagnetic", "kind_of_order_is_decided_in_this_method": false}, "notes_on_the_results": {"notes": ["The remaining notes are on the crystal's structure and ground state.", "The magnetic order is undecided, since the lowest states are too close to rank with confidence. DFT often gives a metal weak moments that the real one lacks, so this one's may not be real."]}, "run_times": {"this_property": ["Our DFT code, r²SCAN single point with Bader charges (12 atoms, 600 k-points, spin-polarised): 65 s on 16 vCPUs (Intel Xeon)."]}}